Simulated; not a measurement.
{"formula": "TlCoFeF6", "space_group": "P-1", "property": "magnetic ground state among collinear orders", "method": {"name": "r²SCAN+U (U = 2.3 eV on Co and 2.5 eV on Fe)", "program": "dft", "known_error": "On oxides and halides with a U in our tests, it told rightly whether a magnet has a net moment or is an antiferromagnet in 158 of 184, missed measured ordered moments by 0.3 μB on average, and gave an order to 10 of 11 that really have none. Its competing phases and elements may have used any of our builds. Put on one zero, their energies agreed within 0.13 meV per atom in nine of ten, but about one magnetic run in fifty ended in another state."}, "notes": ["The moments are spins alone, and a site's is that within a sphere whose radius is about 0.4 of its atom's shortest bond.", "A label such as Co1 counts that element's sites, in the structure's order.", "The values with spin–orbit coupling rest on a further run, with no atom moved and the spins started along c. All the others leave it out.", "In our tests on five chlorides and bromides, the gap in r²SCAN with a U was up to 1.5 eV too narrow. We have tested no fluoride, whose gap may be several eV too narrow.", "With a U, an order of the d orbitals can distort a crystal far more than it really does."], "caution": "Some of these results are doubtful; see the notes after them.", "structure": {"cell": {"a": 7.309, "b": 7.392, "c": 7.404, "alpha": 60.09, "beta": 60.59, "gamma": 60.62}, "sites": [["Tl", "2i", 0.3675, 0.3239, 0.3185], ["Co", "1a", 0, 0, 0], ["Co", "1d", 0.5, 0, 0], ["Fe", "1b", 0, 0, 0.5], ["Fe", "1c", 0, 0.5, 0], ["F", "2i", 0.0595, 0.0745, 0.6755], ["F", "2i", 0.0642, 0.6718, 0.0758], ["F", "2i", 0.0639, 0.6893, 0.6895], ["F", "2i", 0.3087, 0.3246, 0.9465], ["F", "2i", 0.3101, 0.9484, 0.3267], ["F", "2i", 0.3253, 0.9182, 0.9298]], "relaxed_in": "r²SCAN+U (U = 2.3 eV on Co and 2.5 eV on Fe)", "starting_structure": "a calculated one from the Alexandria database"}, "values": {"magnetic_order": "ferrimagnetic", "kind_of_order_is_decided_in_this_method": true, "net_moment_μB_per_formula_unit": 0.0, "site_moments_μB": {"Co1": 2.63, "Co2": -2.63, "Fe2": 4.07, "Fe1": -4.07, "F2": 0.11, "F5": -0.11, "F4": 0.07, "F1": -0.07}, "with_spin_orbit": {"sizes_of_spin_moments_μB": {"Co": 2.62, "Fe": 4.07}}, "without_it_on_the_same_k_points": {"sizes_of_spin_moments_μB": {"Co": 2.63, "Fe": 4.07}}, "list_of_orders": [{"order": "the ground state's order (spins opposed in all of the Co–Co pairs at 3.61 Å, half of the Co–Fe pairs at 3.69 Å, all of the Fe–Fe pairs at 3.70 Å and all at 6.38 Å)", "energy_meV_per_magnetic_atom": -36}, {"order": "spins opposed in all of the Co–Co pairs at 3.61 Å, half of the Co–Fe pairs at 3.69 Å, all of the Fe–Fe pairs at 3.70 Å and none at 6.38 Å", "energy_meV_per_magnetic_atom": -36}, {"order": "spins opposed in none of the Co–Co pairs at 3.61 Å, half of the Co–Fe pairs at 3.69 Å, all of the Fe–Fe pairs at 3.70 Å and all at 6.38 Å", "energy_meV_per_magnetic_atom": -36}, {"order": "Co opposed to Fe (spins opposed in none of the Co–Co pairs at 3.61 Å, all of the Co–Fe pairs at 3.69 Å, none of the Fe–Fe pairs at 3.70 Å and none at 6.38 Å)", "energy_meV_per_magnetic_atom": -36}, {"order": "parallel spins", "energy_meV_per_magnetic_atom": 0}]}, "ground_state": {"method": "r²SCAN+U", "program": "dft", "energy_above_hull_meV_per_atom": 18}, "notes_on_the_results": {"notes": ["By their coarse meshes of k-points, the list's energies can be several meV off.", "The crystal's relaxation moved far from the starting structure.", "The crystal's relaxation began in space group Imma with 18 atoms in the primitive cell, and didn't keep that symmetry.", "Its opposed Co and Fe moments are equal, as in an antiferromagnet, and it counts as ferrimagnetic only because no symmetry relates their sites. Spins are opposed in all of the Co1–Co2 pairs at 3.65 Å and in none of the Co1–Fe2 pairs at 3.70 Å. The pairs that F bridges at over 140° are Fe–F–Fe at 3.70 Å (142°), all opposed.", "This is the lowest state found from 15 collinear starts. The list's distances and energies, per Co or Fe atom, are from rougher runs with fewer k-points, on the structure to which parallel spins first relaxed. With the two compared states relaxed and with the full k-points, this state lies 38 meV per Co or Fe atom below parallel spins. The list leaves out further states, from −36 up.", "Parallel spins gain 5.7 meV per Co or Fe atom by a distortion that changes the crystal's symmetry, to which an opposed order led, and the comparison allows for that.", "The electrons with a U may settle in several states, and this is the lowest that a search found in this cell. The orbitals with a U have less symmetry than the starting structure, and the atoms were free to follow."]}}